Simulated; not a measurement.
{"material": "A free film of polar orthorhombic (Pca2₁) Hf0.5Zr0.5O2 with (010) faces, 8 layers of cations thick, with its lattice free, bare", "series": ["A free film of polar orthorhombic (Pca2₁) Hf0.5Zr0.5O2 with (010) faces, 8 layers of cations thick, bare. What changes is the strain.", "A free film of polar orthorhombic (Pca2₁) Hf0.5Zr0.5O2 with (010) faces, with its lattice free, bare. What changes is the thickness.", "A free film of a compound in the phase polar orthorhombic (Pca2₁) with (010) faces, 8 layers of cations thick, with its lattice free, bare. What changes is the compound.", "A free film of Hf0.5Zr0.5O2 with faces that come from the fluorite cube's {100}, 8 layers of cations thick, with its lattice free, bare. What changes is the phase and its face."], "method": "Plane-wave PAW DFT in VASP 6.6.1, with static nuclei and a 600 eV cutoff, on a neutral periodic film of Zr8Hf8O32 with 14 Å of vacuum and a dipole correction. It was cut from the crystal's r²SCAN+rVV10 structure (indexed on a cell of 5.248, 5.039 and 5.061 Å at 90.0°, 90.2° and 90.0°), with a face of 5.061 × 5.248 Å at 90.2°. Hf and Zr fill alternate planes, which cross the film. Energies are on a 2×2 k-mesh that is shifted off Γ. Levels are on a 2×2 one with Γ, which can miss a band's edge, and so are HSE06's energies, as differences from r²SCAN+rVV10's. One-shot HSE06 is HSE06's energy and levels on r²SCAN+rVV10's orbitals, without self-consistency. There is no vibrational energy, substrate or electrode. It began as the film that was found at that lattice with the help of the learned potential PET-MAD, whose search is in its own record, and r²SCAN+rVV10 then relaxed its atoms and its face's cell, with steps from PET-MAD. Areas are those before that, and its bonds are compared with the crystal's with that strain undone. Every atom was free, with no symmetry. The other functionals' values are single points on that structure and on its crystal's. By our own marks, a film keeps its phase if at most a twentieth of its middle layers' bonds break, as few are new, and as vectors they lie within 0.35 Å of the crystal's on average. A bond that moves by over 1.2 Å counts as broken.", "known_errors": ["r²SCAN+rVV10's bare surface energies, as means over Wulff shapes, against 17 measured on oxides, nearly all by calorimetry on powders: 28% off on average (our mark is 25%), and 7 are too large in size; the changes between them are 79% off (mark 50%), and 37 of 49 go the right way. This missed our marks. The measurements disagree too: monoclinic ZrO2 has 3.45 J/m² by its heat of solution (Radha et al., 2009), and 1.93 by that of adsorbing water (Drazin and Castro, 2015).", "r²SCAN+rVV10's shifts of the outer atoms, against 18 from diffraction on TiO2, Al2O3, MgO and ZnO: 64% off on average (our mark is 40%), and 12 are too large in size; 16 of 18 have the right sign. This missed our marks.", "The crystals' ionisation energies in HSE06, one-shot or self-consistent, against 9 from photoemission on oxides and GaN: 7% off on average (our mark is 10%), and 3 are too large in size; the changes between them are 71% off (mark 50%), and 24 of 27 go the right way. This missed our marks.", "A search with twice the effort, from another seed, found a lower form, by over 0.02 J/m², in 0 of 40 bare films that keep their phase. The largest gain was 0.00 J/m², or 0% of their mean surface energy.", "The records give the forms so found, but a film with no such start may have missed as much.", "In PBEsol, Quantum ESPRESSO's energies for each area differ from VASP's by 1.1% on average, in 82 of our bare films.", "On average over the 306 of our bare Hf0.5Zr0.5O2 films that had both, one-shot HSE06 differs from self-consistent HSE06 by 0.2% in the energy for each area, +0.05 eV (+0.6%) in the ionisation energy and +0.13 eV (+2.4%) in the gap."], "doubts": ["Some of these results are doubtful; see the notes after them."], "thickness_at_the_crystal's_density_nm": 2.02, "r²SCAN+rVV10_phase": "Of the 68 bonds that its middle has as cut, it has broken 0, and it has made 0 new. As vectors they lie 0.03 Å from the crystal's. The coordination there is 6.8. So it keeps its phase.", "energies": {"about": "The film's energy over that of its crystal, for the area of its two faces, so it's their mean.", "surface_energy_J_per_m2": {"r²SCAN+rVV10": 2.19, "r²SCAN": 1.945, "PBEsol": 1.795, "LDA": 2.024, "one-shot HSE06": 1.818, "HSE06": 1.813, "spread_as_percent_of_the_main_value": 18}, "the_compound's_usual_phase": "monoclinic (P2₁/c)", "the_film's_energy_over_that_phase's_crystal_meV_per_cation": {"r²SCAN+rVV10": 492.5, "r²SCAN": 457.7, "PBEsol": 427.2, "LDA": 462.7, "one-shot HSE06": 442.8, "HSE06": 442.3}, "its_own_crystal's_part_of_that_meV_per_cation": {"r²SCAN+rVV10": 38.7, "r²SCAN": 54.6, "PBEsol": 55.2, "LDA": 43.3, "one-shot HSE06": 66.1, "HSE06": 66.5}}, "r²SCAN+rVV10_stress": {"principal_strains_percent": [0.8, -0.51], "energy_gained_by_freeing_the_lattice_meV_per_cation": 2.4}, "r²SCAN+rVV10_polarisation": {"cations'_mean_shift_against_the_anions_along_x_y_and_the_normal_A": {"in_the_crystal": [-0.288, 0.015, 0.0], "in_the_film's_middle": [-0.29, 0.013, 0.0]}, "about_that_shift": "The film's is the crystal's, plus the mean change in each middle cation's offset from the centre of the 8 anions that are its nearest in the unstrained crystal.", "that_shift_in_the_middle_along_the_crystal's_as_percent_of_it": 101}, "levels_eV": {"the_top's_vacuum_over_the_bottom's": {"r²SCAN+rVV10": 0.0, "r²SCAN": 0.0, "PBEsol": 0.0, "LDA": 0.0, "HSE06": 0.0}, "about_the_edges": "Against the vacuum beside each face. The film's own edges are its last filled and first empty levels, wherever in the film they lie. The crystal's edges are those of the bulk, placed by the mean potential at the middle layers' cations, so they leave out surface states and confinement.", "the_film's_own_edges": {"r²SCAN+rVV10": {"top": {"ionisation_energy": 7.44, "electron_affinity": 3.26}, "bottom": {"ionisation_energy": 7.44, "electron_affinity": 3.26}, "gap": 4.17}, "one-shot HSE06": {"top": {"ionisation_energy": 8.18, "electron_affinity": 2.84}, "bottom": {"ionisation_energy": 8.18, "electron_affinity": 2.84}, "gap": 5.34}, "HSE06": {"top": {"ionisation_energy": 8.15, "electron_affinity": 2.92}, "bottom": {"ionisation_energy": 8.15, "electron_affinity": 2.92}, "gap": 5.24}}, "the_crystal's_edges": {"r²SCAN+rVV10": {"top": {"ionisation_energy": 7.74, "electron_affinity": 3.17}, "bottom": {"ionisation_energy": 7.74, "electron_affinity": 3.17}, "gap": 4.57}, "one-shot HSE06": {"top": {"ionisation_energy": 8.49, "electron_affinity": 2.7}, "bottom": {"ionisation_energy": 8.49, "electron_affinity": 2.7}, "gap": 5.8}, "HSE06": {"top": {"ionisation_energy": 8.49, "electron_affinity": 2.78}, "bottom": {"ionisation_energy": 8.49, "electron_affinity": 2.78}, "gap": 5.71}}}, "r²SCAN+rVV10_structure": {"about": "Coordinations are Hoppe's effective ones, with their weighted bond lengths. An anion's charge is Bader's, with its hydrogens'. A face's anions are those down to 1.2 Å under its outer layer of cations.", "space_group_within_0.05_A": "Pc", "its_cut_leaves_two_like_faces": true, "the_crystal": {"coordination": 6.8, "bond_A": 2.139, "bader_charge_e": 2.67, "anions": ["4 O on 3 cations at 2.11 Å, -1.33 e", "4 O on 4 cations at 2.18 Å, -1.34 e"]}, "layers_of_cations_from_the_top": {"coordination": [5.4, 6.8, 6.8, 6.8, 6.8, 6.8, 6.8, 5.4], "bond_A": [2.08, 2.137, 2.145, 2.141, 2.141, 2.145, 2.137, 2.08], "bader_charge_e": [2.58, 2.66, 2.67, 2.67, 2.67, 2.67, 2.66, 2.58]}, "spacings_between_them_A": [2.263, 2.701, 2.333, 2.696, 2.333, 2.701, 2.263], "their_changes_from_the_crystal's_percent": [-3.5, 0.2, -0.5, 0.0, -0.5, 0.2, -3.5], "each_face's_anions_and_any_foreign_ones_inside": {"top": ["2 O on 2 cations at 1.98 Å, -1.22 e", "2 O on 4 cations at 2.22 Å, -1.37 e"], "bottom": ["2 O on 2 cations at 1.98 Å, -1.22 e", "2 O on 4 cations at 2.22 Å, -1.37 e"]}, "cell_A": [[5.102, 0.002, 0.0], [-0.017, 5.221, 0.0], [0.0, 0.0, 33.3]], "fractional_positions": {"O": "0.3962 0.8363 0.7897; 0.8974 0.6509 0.7893; 0.4769 0.2711 0.7348; 0.9807 0.2311 0.7348; 0.9919 0.7540 0.7167; 0.4891 0.7490 0.7167; 0.6038 0.1261 0.6629; 0.1072 0.3689 0.6623; 0.1149 0.8713 0.6396; 0.6116 0.6237 0.6389; 0.9946 0.2381 0.5818; 0.4909 0.2647 0.5818; 0.9945 0.7374 0.5693; 0.4909 0.7651 0.5692; 0.6045 0.1275 0.5114; 0.1070 0.3649 0.5105; 0.1070 0.8649 0.4895; 0.6045 0.6274 0.4886; 0.4908 0.2650 0.4308; 0.9944 0.2373 0.4307; 0.4909 0.7647 0.4182; 0.9945 0.7381 0.4182; 0.6115 0.1236 0.3611; 0.1148 0.3712 0.3604; 0.1071 0.8687 0.3377; 0.6037 0.6259 0.3371; 0.4890 0.2488 0.2833; 0.9917 0.2538 0.2833; 0.9805 0.7309 0.2652; 0.4767 0.7709 0.2652; 0.8972 0.1507 0.2107; 0.3960 0.3361 0.2103", "Zr": "0.7208 0.9319 0.7610; 0.7348 0.4572 0.6915; 0.7435 0.9668 0.6106; 0.7423 0.4685 0.5403; 0.7423 0.9685 0.4597; 0.7434 0.4668 0.3894; 0.7347 0.9571 0.3085; 0.7206 0.4317 0.2390", "Hf": "0.2195 0.5627 0.7582; 0.2362 0.0441 0.6918; 0.2435 0.5365 0.6104; 0.2419 0.0346 0.5407; 0.2419 0.5346 0.4593; 0.2435 0.0364 0.3896; 0.2360 0.5439 0.3082; 0.2193 0.0625 0.2418"}}, "notes_on_the_results": {"doubts": ["It isn't the lowest form, as even at the crystal's own lattice a film that we count as having left this phase lies 0.11 J/m² lower in r²SCAN+rVV10."]}, "run_times": ["a crystal's r²SCAN+rVV10 relaxation in VASP, with steps from PET-MAD, 2 runs (12 atoms): 255 to 281 s each on 16 vCPUs (AMD EPYC, Intel Xeon).", "a search of the faces with the learned potential PET-MAD, 2 runs (48 atoms): 128 to 174 s each on 16 vCPUs (AMD EPYC, Intel Xeon).", "a film's r²SCAN+rVV10 relaxation in VASP, with steps from PET-MAD, 4 runs (48 atoms): 415 to 659 s each on 16 vCPUs (AMD EPYC).", "relaxations with the learned potential PET-MAD, 5 runs (48 atoms): 40 to 80 s each on 8 vCPUs (AMD EPYC).", "a film's single points in VASP, in r²SCAN+rVV10, r²SCAN, PBEsol and the LDA, with Bader's charges by critic2 (48 atoms): 1,028 s on 16 vCPUs (AMD EPYC).", "a film's one-shot HSE06 single point in VASP, after one in r²SCAN+rVV10 (48 atoms): 653 s on 16 vCPUs (AMD EPYC).", "a film's HSE06 single point in VASP, after one in r²SCAN+rVV10 (48 atoms): 4,686 s on 32 vCPUs (Intel Xeon).", "a crystal's single points in VASP, in r²SCAN+rVV10, r²SCAN, PBEsol and the LDA, with Bader's charges by critic2 (12 atoms): 218 s on 8 vCPUs (AMD EPYC).", "a crystal's one-shot HSE06 single point in VASP, after one in r²SCAN+rVV10, 3 runs (12 atoms): 122 to 210 s each on 8 vCPUs (AMD EPYC).", "a crystal's HSE06 single point in VASP, after one in r²SCAN+rVV10 (12 atoms): 890 s on 16 vCPUs (AMD EPYC).", "a crystal's single points in VASP, in r²SCAN+rVV10, r²SCAN, PBEsol and the LDA, with Bader's charges by critic2, 2 runs (12 atoms): 169 to 322 s each on 16 vCPUs (AMD EPYC).", "a crystal's HSE06 single point in VASP, after one in r²SCAN+rVV10, 2 runs (12 atoms): 929 to 1,161 s each on 32 vCPUs (AMD EPYC)."]}